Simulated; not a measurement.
{"formula": "ZrS2", "space_group": "R-3m", "property": "point defect", "of": {"defect": "Hf on Zr's site"}, "method": {"name": "HSE06 supercell at one k-point, with the atoms held where r²SCAN+rVV10 left them after a search in PBEsol, and corrected for its size", "program": "VASP 6.6.1, with our DFT code for the band gap and the permittivities, and pydefect 0.10.1 for the correction"}, "notes": ["Charges from +2 to −2 were calculated, in a supercell of 48 atoms whose images lie 9.7 Å apart. There, at one mean-value k-point, away from Γ, VASP relaxed 16 defect structures with PBEsol, and then, with r²SCAN+rVV10, the best at each charge that the defect held. A relaxation stops, often at its first step in the second functional, once it is predicted to gain under 4 meV more in the first or 8 meV in the second, and that gain is counted. One that runs out of steps may have up to 50 meV left. The size correction (after Kumagai and Oba) uses a static permittivity of 6 to 43 by axis.", "VASP then ran HSE06 on one of the defect's structures and on the perfect cell, with the atoms held. Those are the states that were stable in r²SCAN or might become so, with any other spin that lay lowest in PBEsol but that neither of the two could hold, and the hybrid hasn't tested any other charge. The valence-band top is the perfect cell's highest level, moved by r²SCAN's step from its k-point to the true top, and the gap of 1.6 eV is HSE06's by our DFT code.", "Where Hf has a partly filled d or f shell, its levels are less sure, since its structures and spins come from semilocal functionals, and a hybrid too can misplace such a shell.", "An electron that might trap itself beside it wasn't sought. Only the nearest neighbours are listed, so longer bonds may be left out.", "The remaining notes are on the crystal's structure and ground state.", "The gap in r²SCAN+rVV10 is typically 20 to 30% too narrow, by our tests."], "values": {"host_band_gap_eV": 1.63, "stable_charges": [0], "transition_levels": []}, "structure": {"cell": {"a": 3.676, "c": 35.553}, "sites": [["Zr", "6c", 0, 0, 0.0824], ["S", "6c", 0, 0, 0.2104], ["S", "6c", 0, 0, 0.3752]], "relaxed_in": "r²SCAN+rVV10", "starting_structure": "a calculated one from the Alexandria database"}, "ground_state": {"method": "r²SCAN+rVV10", "program": "our DFT code", "energy_above_hull_meV_per_atom": 0, "magnetic_order": "none"}, "notes_on_the_results": {"notes": ["The defect is neutral at every Fermi level, with no level found in the gap. No positive state was found to be stable in the gap. No negative state was found to be stable in the gap.", "Counting from the valence-band top, the study from r²SCAN+rVV10's energies, in the same gap, has no level in the gap.", "At a charge of 0, it has 6 S at 2.55 Å, where Zr had 6 S at 2.57 Å."], "on_the_method": {"known_error": "This sort of defect wasn't checked systematically, but donors' levels deeper than 0.1 eV were 0.3 eV from measured ones on average, and anion vacancies' 0.5 eV."}}, "run_times": {"this_property": ["Our DFT code, r²SCAN single point, 2 runs (6 atoms): 6 s (100 k-points) and 7 s (338 k-points) on 4 vCPUs (AMD EPYC).", "Our DFT code, r²SCAN single point with band energies, 3 runs (6 atoms, 100 k-points): from 5 s (bands at 8 k-points) to 9 s (bands at 61 k-points) on 4 vCPUs (AMD EPYC), summing to 20 s.", "Our DFT code, HSE06 single point with band energies, 2 runs (6 atoms, 121 k-points): 61 s (bands at 1 k-point) and 64 s (bands at 2 k-points) on 16 vCPUs (Intel Xeon).", "Our DFT code, r²SCAN single point with band energies (6 atoms, 128 k-points, bands at 4 k-points): 9 s on 4 vCPUs (Intel Xeon).", "Our DFT code, r²SCAN DFPT Γ-point phonons, permittivity and Born charges with their ground state (6 atoms, 121 k-points, 392-point k-mesh for the density and further k-points of its own for the field's response): 33 s on 16 vCPUs (Intel Xeon).", "pydefect, finite-size charge corrections, 15 runs: 2 to 4 s each on 4 vCPUs (Intel Xeon), summing to 38 s.", "Its runs, timed or not, include those on the perfect crystal, and the semilocal search for the defect's structures."]}}